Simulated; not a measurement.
{"formula": "Zr2Au4Zn3", "space_group": "C2/m", "property": "optical response and colour of a metal", "method": {"name": "r²SCAN", "program": "dft", "known_error": "In our tests on 21 metals, its reflectance near 633 nm missed the measured one by 4 percentage points in the median, but by 19 to 28 in copper, TiN and AuAl₂, and in an earlier test by 38 in VN."}, "notes": ["The spectrum is that of independent particles, without local fields or spin–orbit coupling. The free electrons' damping isn't calculated, but taken as 0.1 eV. The transitions between bands are smeared by 0.1 eV, and their lifetimes, which would smooth peaks and dips, are left out.", "A reflectance is a flat surface's at normal incidence, and the colour is that of its mirror reflection in daylight. They and ε are means over polarisations. The film is free-standing and has that mean ε, and the sunlight is AM1.5G. The sphere is far smaller than the wavelength, and a value for a range is a mean over photon energy.", "r²SCAN puts the filled d bands of Au too high, so any transitions from them begin too low, in a true metal by some tenths of an eV.", "The lowest plasmon is taken as the first energy at which ε₁ rises through zero with an ε₂ under 2, or under 5 if that zero is sharp. The strongest peak of energy loss can lie far higher. Over 8 eV ε₁ often grazes zero, so the plasmon can be many eV wide, and another zero could have counted. Its energy hasn't been tested against measurement."], "values": {"unscreened_plasma_energy_of_free_electrons_eV": 3.92, "least_unscreened_plasma_energy_over_polarisations_eV": 3.3, "polarisation_of_plasmon_and_onset": "in the direction in which the crystal conducts best", "lowest_plasmon_eV": 12.59, "interband_onset_eV": null, "reflectance_percent": {"450 nm": 52, "550 nm": 53, "633 nm": 56, "650 nm": 56}, "permittivity_at_633_nm": {"ε1": -0.35, "ε2": 23}, "interband_ε2": {"0.5 eV": 59, "0.75 eV": 36, "1 eV": 31, "1.25 eV": 26, "1.5 eV": 24, "2 eV": 22, "3 eV": 13, "5 eV": 10}, "plasmonic_quality_−ε1/ε2_at_633_nm": 0.02, "colour_CIELAB": {"L*": 78, "a*": 1, "b*": 2, "C*": 2}, "sunlight_absorbed_by_an_opaque_piece_percent": 43, "daylight_through_a_10_nm_film_percent": 23, "width_of_hyperbolic_range_eV": 0.0, "absorption_of_a_small_sphere_in_water_um2_per_um3": {"400 to 700 nm": 15, "700 to 1350 nm": 5.3}, "mean_interband_ε2_from_800_to_2500_nm": 33}, "structure": {"cell": {"a": 8.248, "b": 4.524, "c": 8.578, "beta": 99.53}, "sites": [["Zr", "4i", 0.302, 0, 0.7558], ["Au", "4i", 0.0573, 0, 0.3565], ["Au", "4i", 0.347, 0, 0.0856], ["Zn", "2a", 0, 0, 0], ["Zn", "4i", 0.3775, 0, 0.4023]], "relaxed_in": "r²SCAN", "starting_structure": "a calculated one from the Alexandria database"}, "ground_state": {"method": "r²SCAN", "program": "dft", "energy_above_hull_meV_per_atom": 57, "magnetic_order": "none"}, "notes_on_the_results": {"notes": ["The free electrons' plasma energy is 3.92 eV (4.4 along b, 3.9 at 27° from c and 3.3 at 37° from a). The plasmon is given for light polarised in the direction in which the crystal conducts best. That polarisation's ε₁ first rises through zero at 1.38 eV, but with an ε₂ of 18 that is too damped to count as a plasmon. The lowest zero that is sharp, or has little loss, is the plasmon at 12.59 eV.", "For light polarised in the direction in which the crystal conducts best, the ε₂ of the transitions between bands is already over 1 at 0.3 eV, the lowest energy that is looked at, so no onset is given. A clear window, in which it stays under 1 just above the plasmon, is looked for only where the plasmon lies under 5 eV.", "At 633 nm, by axis, ε is −2.6 + 18i along c, −2.1 + 26i perpendicular to the bc plane and 3.7 + 23i along b. Depending on the polarisation, the reflectance runs from 54 to 59%, a contrast of 6 points by the unrounded values.", "The absorption of a small sphere of it in water has no strong, clear peak between 0.5 and 5 eV, but rises to 49 μm² per μm³ by 5 eV. The sphere's plasmon needs ε₁ near −3.5 and a small ε₂.", "From 0.79 eV to 2.20 eV, ε₁ is negative for one polarisation and positive for another, and that is the widest of several such stretches. But to count as hyperbolic it has to be larger in size than ε₂ in both, and no such range is 0.05 eV wide. Within that stretch it comes nearest at 1.72 eV, where ε is −5.0 + 22i nearly perpendicular to the ab plane and 5.9 + 19i along b."]}, "run_times": {"this_property": ["r²SCAN single point with independent-particle optics (9 atoms, 384 k-points, 192-point k-mesh for the optics, 126 bands, k·p interpolation between the k-points): 2.0 min on 4 vCPUs (AMD EPYC)."]}}